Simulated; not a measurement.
{"formula": "LaCr3(BO3)4", "space_group": "R32", "property": "electronic permittivity and Born charges", "method": {"name": "HSE06 perturbation theory, with the ions held, on the structure from r²SCAN+U (U = 1 eV on Cr), in its magnetic order", "program": "dft", "known_error": "In our tests of HSE06 on 15 magnetic insulators, beside four in which it gave no value or didn't finish, the electronic permittivity was typically 6% from the measured one, and no crystal's mean error was much over 10%, except in two compounds of Eu, whose values were 20 and 51% too high."}, "notes": ["The indices and the reflectance, at normal incidence, hold well below the gap and above the vibrations, and the polarisability is by Clausius and Mossotti's relation. A single permittivity is a mean over directions, and the single index and the reflectance follow from the mean electronic permittivity. The principal indices are listed lowest first, and the birefringence is their spread.", "Tensors have x along a and y in the plane of a and b, and a Born tensor is that of the atom at its site's listed position, with a row for each direction of the field. An element's sites are numbered in the structure's order.", "The structure's stability wasn't tested in HSE06.", "The remaining notes are on the crystal's structure and ground state.", "In our tests on oxides, the gap in r²SCAN with a U missed measured ones by 0.5 eV on average, and was about as often too wide as too narrow.", "r²SCAN+U can choose the wrong magnetic order, or give one to a crystal that really has none."], "caution": "The crystal's structure or ground state is in some doubt; see the notes after the results.", "values": {"electronic_permittivity": 3.74, "refractive_index": 1.93, "principal_refractive_indices": [1.872, 1.965, 1.965], "birefringence": 0.094, "reflectance_below_the_gap": 0.101, "electronic_polarisability_Å3_per_formula_unit": 22.8, "electronic_permittivity_tensor": [[3.86, 0, 0], [0, 3.86, 0], [0, 0, 3.5]], "born_charges_e": [{"site": "La", "mean": 4.19, "tensor": [[4.2, 0, 0], [0, 4.2, 0], [0, 0, 4.16]]}, {"site": "Cr", "mean": 3.4, "tensor": [[3.38, 0, 0], [0, 3.2, 0.01], [0, -0.02, 3.61]]}, {"site": "B1", "mean": 2.6, "tensor": [[3.53, 0, 0], [0, 3.53, 0], [0, 0, 0.73]]}, {"site": "B2", "mean": 2.46, "tensor": [[3.1, 0, 0], [0, 3.26, 0.17], [0, 0.29, 1.01]]}, {"site": "O1", "mean": -2.01, "tensor": [[-2.97, 0, 0], [0, -1.55, -0.34], [0, -0.33, -1.51]]}, {"site": "O2", "mean": -1.99, "tensor": [[-3.1, 0, 0], [0, -1.35, -0.52], [0, -0.43, -1.53]]}, {"site": "O3", "mean": -2.06, "tensor": [[-2.86, -0.11, -0.39], [-0.16, -1.7, -0.6], [-0.43, -0.52, -1.61]]}]}, "structure": {"cell": {"a": 9.561, "c": 7.587}, "sites": [["La", "3a", 0, 0, 0], ["Cr", "9d", 0.5567, 0, 0], ["B", "3b", 0, 0, 0.5], ["B", "9e", 0.4405, 0, 0.5], ["O", "9e", 0.586, 0, 0.5], ["O", "9e", 0.8552, 0, 0.5], ["O", "18f", 0.0308, 0.2197, 0.1887]], "relaxed_in": "r²SCAN+U (U = 1 eV on Cr)", "starting_structure": "a calculated one from the Alexandria database"}, "ground_state": {"method": "r²SCAN+U", "program": "dft", "energy_above_hull_meV_per_atom": 8, "magnetic_order": "ferromagnetic", "kind_of_order_is_decided_in_this_method": false}, "notes_on_the_results": {"notes": ["The remaining notes are on the crystal's structure and ground state.", "The magnetic order is undecided, since the lowest states are too close to rank with confidence.", "The gap depends on the order: in r²SCAN+U and on the same k-points, another state, with a net moment of 3.0 μB per formula unit, has a gap that is 0.26 eV wider."]}, "run_times": {"this_property": ["HSE06 single point (20 atoms, 3×3×3 k-mesh, spin-polarised): 33 s on 16 vCPUs (AMD EPYC).", "HSE06 DFPT permittivity and Born charges with their ground state (20 atoms, 3×3×3 k-mesh, further k-points of its own for the field's response, spin-polarised): 1.7 min on 32 vCPUs (AMD EPYC).", "Together these used 62 vCPU-minutes."]}}